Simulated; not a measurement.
{"formula": "TbNb6Sn6", "space_group": "P6/mmm", "property": "electric field gradients and quadrupole couplings", "method": {"name": "r²SCAN", "program": "our DFT code", "known_error": "In our tests on 74 crystals, 83 quadrupole couplings of various elements lay typically 10% from the measured ones, and within 25% four times in five, though small ones can be far off."}, "notes": ["The gradients are for atoms at rest. Vzz is the tensor's principal value of largest size. A coupling is the size of eQVzz/h, for the isotope's tabulated quadrupole moment Q (Stone, IAEA, INDC(NDS)-0833, 2021). A site's number counts its element's sites in the structure's order.", "Spin–orbit coupling is left out, which can move the gradients at and beside Sn. In our tests it moved some heavy elements' by next to nothing, and Bi's in Bi₂Se₃ by over half.", "In our tests on five metals of lanthanides with 4f in the core, each relaxed in both codes, our DFT code's and VASP's gradients at atoms other than the lanthanide and Pt differed by up to a quarter, and small ones and their asymmetries by more.", "Any hyperfine field from the 4f moments of Tb is left out.", "The remaining notes are on the crystal's structure and ground state.", "Tb is calculated as trivalent, with its 4f electrons held in the core, so their moment and levels are left out. Its PAW file is pslibrary's, regenerated with an added f projector that was set by agreement with VASP.", "The ground state's values with spin–orbit coupling are our DFT code's without it, plus the changes that VASP finds in r²SCAN, since our DFT code can't add it with our PAW files that hold 4f electrons in the core."], "caution": "Some of these results are doubtful; see the notes after them.", "structure": {"cell": {"a": 5.779, "c": 9.615}, "sites": [["Tb", "1a", 0, 0, 0], ["Nb", "6i", 0.5, 0, 0.2496], ["Sn", "2c", "1/3", "2/3", 0], ["Sn", "2d", "1/3", "2/3", 0.5], ["Sn", "2e", 0, 0, 0.3252]], "relaxed_in": "r²SCAN", "starting_structure": "a measured one from the Crystallography Open Database"}, "values": {"sites": {"Tb": {"Vzz_1e21_V_per_m2": null}, "Nb": {"Vzz_1e21_V_per_m2": -11.0, "asymmetry": 0.93, "Vzz_axis": "at right angles to c", "isotope": "93Nb", "quadrupole_coupling_size_MHz": 85.3, "highest_NQR_line_MHz": 13.2}, "Sn1": {"Vzz_1e21_V_per_m2": -19.6, "asymmetry": 0.0}, "Sn2": {"Vzz_1e21_V_per_m2": -25.7, "asymmetry": 0.0}, "Sn3": {"Vzz_1e21_V_per_m2": 18.2, "asymmetry": 0.0}}}, "ground_state": {"method": "r²SCAN", "program": "our DFT code", "energy_above_hull_meV_per_atom": 0, "magnetic_order_without_4f_moments": "none"}, "notes_on_the_results": {"notes": ["In 10²¹ V/m², Vzz comes out as −5.57 (asymmetry 0.00) at Tb. That isn't given as a value, since the 4f electrons are frozen as a round shell, which leaves out their own gradient.", "By Löwdin's projections, Nb's d orbitals hold 4.38 electrons, and dxy + dx²−y² − (dxz + dyz)/2 − dz² is −0.20, with z along the axis of Vzz. These counts move charge from anions to cations, so they compare only between sites with like neighbours, and to about 0.03 electron. A positive imbalance makes Vzz more positive, but uneven p orbitals, which aren't counted, often outweigh it.", "At Sn1, Sn2 and Sn3, a coarser mesh of k-points may change the gradient by up to a quarter, or by 0.04 × 10²¹ V/m² where it is small.", "Where the asymmetry is near 1, Vzz's sign and axis say little."]}, "run_times": {"this_property": ["Our DFT code, r²SCAN single point with electric field gradients (13 atoms, 847 k-points): 9 s on 16 vCPUs (AMD EPYC).", "Our DFT code, r²SCAN single point with electric field gradients (13 atoms, 405 k-points): 17 s on 4 vCPUs (AMD EPYC).", "Our DFT code, r²SCAN single point (13 atoms, 405 k-points): 24 s on 4 vCPUs (AMD EPYC).", "Together these used 5.1 vCPU-minutes."]}}